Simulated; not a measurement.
{"formula": "C2P4O4S4F4", "space_group": "P2/c", "property": "orbital make-up of the electronic states", "method": {"name": "r²SCAN+rVV10, with Löwdin's projections of the states", "program": "our DFT code", "known_error": "In our tests on 61 crystals, our DFT code and VASP agreed within 0.05 eV on a centre and 1 point on a share nine times in ten, but another choice of orbitals often changes a share by 10 to 60% of itself, and typically moves a centre by 0.1 eV, or by 0.3 for an early metal's d and 0.7 for a metal's p."}, "notes": ["Our DFT code projects the states on free atoms' orbitals, made orthogonal by Löwdin's method, and our own script averages over energy, so counts and shares are approximate.", "A shell's centre is the mean energy of the middle 80% of its filled states, over all its element's atoms, and its marks are the means around their 10% and 90% points. Its count includes its share of the bonds, so a formally empty shell has one too.", "Energies are from the valence-band top, and states are counted down to −12 eV. A shell may have gaps between its marks, so its centre is a mean and needn't be a level. Weight in a distant band can pull a mark far out, and the centre too.", "The shares of the highest filled and the lowest empty state are means over any states that are degenerate with them. Those within 0.3 eV can differ, since a flatter band nearby can outweigh that state.", "The remaining notes are on the crystal's structure and ground state.", "In a crystal of molecules, the gap in r²SCAN+rVV10 was typically 35 to 45% narrower than by G₀W₀ in our tests."], "caution": "Some of these results are doubtful; see the notes after them.", "values": {"filled_shells": {"C 2p": {"electrons_per_atom": 2.1, "centre_eV": -7.35, "lower_mark_eV": -9.4, "upper_mark_eV": -1.5}, "P 3p": {"electrons_per_atom": 1.7, "centre_eV": -6.3, "lower_mark_eV": -10.9, "upper_mark_eV": -1.1}, "O 2p": {"electrons_per_atom": 4.7, "centre_eV": -5.84, "lower_mark_eV": -10.3, "upper_mark_eV": -3.2}, "S 3p": {"electrons_per_atom": 4.4, "centre_eV": -1.54, "lower_mark_eV": -4.7, "upper_mark_eV": -0.4}, "F 2p": {"electrons_per_atom": 5.1, "centre_eV": -6.01, "lower_mark_eV": -9.0, "upper_mark_eV": -3.7}}, "shares_within_0.3_eV_of_the_valence_band_top_percent": {"S 3p": 81, "C 2p": 6, "O 2p": 3, "P 3p": 3, "F 2p": 2, "the rest": 5}, "shares_within_0.3_eV_of_the_conduction_band_bottom_percent": {"S 3p": 27, "P 3p": 25, "C 2p": 11, "O 2p": 3, "F 2p": 2, "the rest": 32}, "shares_of_the_highest_filled_state_percent": {"S 3p": 81, "C 2p": 6, "O 2p": 3, "F 2p": 3, "P 3p": 2, "the rest": 5}, "shares_of_the_lowest_empty_state_percent": {"S 3p": 30, "C 2p": 11, "P 3p": 7, "F 2p": 1, "O 2p": 1, "the rest": 49}}, "structure": {"cell": {"a": 8.189, "b": 6.322, "c": 13.625, "beta": 114.84}, "sites": [["C", "4g", 0.2693, 0.2384, 0.3206], ["P", "4g", 0.1279, 0.4138, 0.365], ["P", "4g", 0.1324, 0.0643, 0.2029], ["O", "2e", 0, 0.5192, 0.25], ["O", "2e", 0, 0.9586, 0.25], ["O", "4g", 0.0038, 0.2394, 0.1191], ["S", "4g", 0.2455, 0.398, 0.9794], ["S", "4g", 0.2545, 0.1215, 0.6497], ["F", "4g", 0.3726, 0.1139, 0.4045], ["F", "4g", 0.3767, 0.3621, 0.2919]], "relaxed_in": "r²SCAN+rVV10", "starting_structure": "a measured one from the Crystallography Open Database"}, "ground_state": {"method": "r²SCAN+rVV10", "program": "our DFT code", "energy_above_hull_meV_per_atom": 358, "magnetic_order": "none"}, "notes_on_the_results": {"notes": ["What a shell has below the lowest energy that is counted, as in the 2s bands of N, O and F, is left out, so its count can be short. That limit may run through a band here, so the marks and centres of P 3p and O 2p may depend on it.", "The rest of the states lies in shells that aren't named, such as most elements' outer s, or in no orbital, as between the atoms. At the lowest empty state it is so large that the named shells are a poor description."]}, "run_times": {"this_property": ["Our DFT code, r²SCAN+rVV10 single point with density of states (36 atoms, 36 k-points, 315-point k-mesh for the density of states): 1.7 min on 16 vCPUs (Intel Xeon)."]}}